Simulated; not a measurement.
{"formula": "C5H5Br2N3", "space_group": "Pbcn", "property": "refractive index and optical absorption", "method": {"name": "r²SCAN+rVV10 by independent particles, moved to HSE06's gap, without excitons, local fields, phonons or spin–orbit coupling", "program": "dft", "known_error": "In our tests on three crystals of molecules or rare-gas atoms the refractive index was 6 to 9% too high, partly because their relaxed cells are denser than the measured ones."}, "notes": ["The onsets rest on HSE06's gap, which is too narrow in such crystals, and leave out excitons, which lower a real edge and so take back much of that error, or reverse it. In our two tests, that gap lay 0.3 and 0.4 eV above the measured edge of absorption.", "Coordinates of k are in the reciprocal axes of the conventional cell.", "The remaining notes are on the crystal's structure and ground state.", "In a crystal of molecules, the gap in r²SCAN+rVV10 was typically 35 to 45% narrower than by G₀W₀ in our tests."], "values": {"refractive_index_at_long_wavelengths": 1.91, "electronic_permittivity": 3.67, "refractive_index_at_589_nm": 1.99, "refractive_index_at_589_nm_by_polarisation": {"along a": 1.98, "along b": 2.0, "along c": 1.97}, "birefringence_at_long_wavelengths": 0.047, "birefringence_at_589_nm": 0.03, "abbe_number": 16, "onset_of_direct_absorption_at_1_per_μm_eV": 3.68, "onset_above_band_gap_eV": 0.04, "onset_of_direct_absorption_at_10_per_μm_eV": 3.76, "direct_absorption_at_589_nm_per_μm": 0, "efficiency_of_an_ideal_solar_cell_0.5_μm_thick_by_direct_absorption_percent": 0.6}, "structure": {"cell": {"a": 12.134, "b": 11.79, "c": 4.843}, "sites": [["C", "4c", 0, 0.1524, 0.25], ["C", "8d", 0.0662, 0.3306, 0.0746], ["C", "8d", 0.0706, 0.2118, 0.0787], ["H", "4c", 0, 0.0606, 0.25], ["H", "8d", 0.0969, 0.4734, 0.8601], ["H", "8d", 0.1696, 0.3571, 0.7497], ["N", "4c", 0, 0.3867, 0.25], ["N", "8d", 0.1295, 0.3961, 0.9059], ["Br", "8d", 0.1696, 0.1339, 0.8417]], "relaxed_in": "r²SCAN+rVV10", "starting_structure": "a measured one from the Crystallography Open Database"}, "ground_state": {"method": "r²SCAN+rVV10", "program": "dft", "energy_above_hull_meV_per_atom": 231, "magnetic_order": "none"}, "notes_on_the_results": {"notes": ["Every transition is moved up by 0.76 eV, which makes the least direct gap 3.68 eV, as in HSE06. The band gap in HSE06 is 3.64 eV, and without phonons nothing is absorbed between the two.", "The transition across r²SCAN+rVV10's least direct gap, at a point near k = (0, 0, 0.43), is weak: its Kane energy 2|p|²/m is 0.77 eV, as a mean over polarisations (0.00 along a, 0.00 along b and 2.3 along c). The first transition at that point whose mean Kane energy is 1 eV or more lies 0.23 eV higher. But absorption is strong just above that gap, so the transition across the least direct gap doesn't describe the edge.", "Some polarisation reaches 1 per μm at 3.68 eV, and at 4.37 eV all of them do, a spread of 0.69 eV. By axis, it is first reached at 3.74 eV along a, 4.37 eV along b and 3.68 eV along c.", "Up to 11 eV, the mean ε₂, smoothed by 0.1 eV, has 5 peaks, of which the lowest in energy and the most prominent are 3.5 at 3.9 eV, 4.8 at 5.2 eV, 4.5 at 6.4 eV and 5.6 at 9.7 eV."]}, "run_times": {"this_property": ["HSE06 single point with band energies (60 atoms, 12 k-points, bands at 7 k-points): 61 s on 32 vCPUs (Intel Xeon).", "r²SCAN+rVV10 single point with independent-particle optics (60 atoms, 24 k-points, 12-point k-mesh for the optics, 266 bands, k·p interpolation between the k-points): 39 s on 16 vCPUs (AMD EPYC).", "r²SCAN+rVV10 single point with independent-particle optics (60 atoms, 24 k-points, 1 k-point for the optics, 88 empty bands): 18 s on 16 vCPUs (AMD EPYC).", "Together these used 48 vCPU-minutes."]}}